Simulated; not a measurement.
{"formula": "Ca3Ir4Ge4", "space_group": "I-43m", "property": "optical response and colour of a metal", "method": {"name": "r²SCAN", "program": "dft", "known_error": "In our tests on 21 metals, its reflectance near 633 nm missed the measured one by 4 percentage points in the median, but by 19 to 28 in copper, TiN and AuAl₂, and in an earlier test by 38 in VN."}, "notes": ["The spectrum is that of independent particles, without local fields or spin–orbit coupling. The free electrons' damping isn't calculated, but taken as 0.1 eV. The transitions between bands are smeared by 0.1 eV, and their lifetimes, which would smooth peaks and dips, are left out.", "A reflectance is a flat surface's at normal incidence, and the colour is that of its mirror reflection in daylight. They and ε are means over polarisations. The film is free-standing and has that mean ε, and the sunlight is AM1.5G. The sphere is far smaller than the wavelength, and a value for a range is a mean over photon energy. The dip is the lowest clear local minimum from 390 to 750 nm, and its place is only rough.", "The lowest plasmon is taken as the first energy at which ε₁ rises through zero with an ε₂ under 2, or under 5 if that zero is sharp. The strongest peak of energy loss can lie far higher. Over 8 eV ε₁ often grazes zero, so the plasmon can be many eV wide, and another zero could have counted. Its energy hasn't been tested against measurement."], "structure": {"cell": {"a": 7.583}, "sites": [["Ca", "6b", 0, 0.5, 0.5], ["Ir", "8c", 0.1346, 0.1346, 0.1346], ["Ge", "8c", 0.3132, 0.3132, 0.3132]], "relaxed_in": "r²SCAN", "starting_structure": "a calculated one from the Materials Project"}, "values": {"unscreened_plasma_energy_of_free_electrons_eV": 2.19, "lowest_plasmon_eV": 13.92, "interband_onset_eV": null, "reflectance_percent": {"450 nm": 34, "550 nm": 37, "633 nm": 38, "650 nm": 39}, "permittivity_at_633_nm": {"ε1": 2.6, "ε2": 10}, "dip_in_reflectance": {"wavelength_nm": 430, "reflectance_percent": 31}, "interband_ε2": {"0.5 eV": 90, "0.75 eV": 30, "1 eV": 13, "1.25 eV": 23, "1.5 eV": 17, "2 eV": 10, "3 eV": 8.8, "5 eV": 8.5}, "colour_CIELAB": {"L*": 68, "a*": -3, "b*": 3, "C*": 5}, "sunlight_absorbed_by_an_opaque_piece_percent": 52, "daylight_through_a_10_nm_film_percent": 39, "absorption_of_a_small_sphere_in_water_um2_per_um3": {"400 to 700 nm": 17, "700 to 1350 nm": 8.1}, "mean_interband_ε2_from_800_to_2500_nm": 28}, "ground_state": {"method": "r²SCAN", "program": "dft", "energy_above_hull_meV_per_atom": 0, "magnetic_order": "none"}, "notes_on_the_results": {"notes": ["The mean ε₁ first rises through zero at 0.23 eV, but with an ε₂ of 116 that is too damped to count as a plasmon. The lowest zero that is sharp, or has little loss, is the plasmon at 13.92 eV.", "Up to 8 eV, the mean ε₂ of the transitions between bands has local peaks of 26 at 1.3 eV, 12 at 3.4 eV, 11 at 4.5 eV and 6.6 at 7.2 eV. It is already over 1 at 0.3 eV, the lowest energy that is looked at, so no onset is given. A clear window, in which it stays under 1 just above the plasmon, is looked for only where the plasmon lies under 5 eV.", "Between 0.5 and 5 eV, a small sphere of it in water absorbs with its most prominent peak at 2.72 eV, where its cross-section for each volume is 24 μm² per μm³ and ε is 1.9 + 8.7i. By 5 eV that cross-section has risen further, to 52. The sphere's plasmon needs ε₁ near −3.5 and a small ε₂."]}, "run_times": {"this_property": ["r²SCAN single point with independent-particle optics (11 atoms, 7×7×7 k-mesh, 98 empty bands): 7.0 min on 4 vCPUs (AMD EPYC)."]}}